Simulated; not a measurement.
{"title": "The resistivity that dilute O adds to Mo3Si", "method": "Plane-wave PAW DFT in our DFT code, at 570 eV with a Fermi–Dirac smearing of 0.1 eV. In a small cell of 64 sites, r²SCAN relaxed each defect from one or more shaken starts with no symmetry, and the lowest end was searched for lower electronic and magnetic states in each functional but LAK, which is run without spin, and only where r²SCAN finds no moment. A moment that gains under 0.01 eV is dropped. That form, and up to two within 0.2 eV of it, were then relaxed with their symmetry held in a large cell of 216 sites at the crystal's own lattice, which chose between them. The resistivity is that of a lone defect in the infinite metal, to all orders in the large cell's self-consistent potential (on 3×3×3 k-points), and is averaged over its equivalent sites and orientations. One at.% is one defect for each 100 of the crystal's atoms. At the Si site, a separate search in that small cell began with the guest in holes beside the empty site, or in the place of an unlike neighbour that had moved onto it. A few of its lowest new ends were further starts, and were ranked in the large cell too. One is taken if it's lower by about 0.02 eV or more. At the Si site, that search had one more start, which was modelled on the lowest form of a wider search of ours, in which learned potentials proposed forms and VASP relaxed them. At the Si site, a lower form of another sort, with the guest well off that site or a host atom off its own, is given separately, as a pair. Its gain is from the final runs, while the energies of the next lowest ends are the relaxations', so the two can differ. PBEsol, RPBE and LAK take the same structure, scaled to their own volume of the crystal. It's the cold, dilute limit, with no phonons, clusters or Kondo effect, and with no spin–orbit coupling unless that is named.", "our tests": "In our r²SCAN tests on about ten symmetric defects in six good metals, a denser mesh or a smearing of 0.04 eV changed the resistivity by at most 2%, and a cell of half the size by at most 4% (or 5% for one very weak scatterer). On 28 impurities' places, about twice as many fresh starts of the same kinds found nothing lower by more than about 0.01 eV, but other kinds of start often did. The functionals' spread is no bound on the error. Every guest between the sites also had a separate search, which began with it in a host atom's place. That found a lower form for about one in twelve, all in compounds, and their records give that form or tell of it. About half of all the guests between the sites also had a wider search in VASP, which led to a form lower than ours for about 4% of them, so some of the rest probably have one too. Where H, B, C, N, O, F, P, S, Cl or Ar stands for a host atom, it was also searched from farther off that site. That found a lower form or pair at about one site in five, as their records say. Other guests had that search only in a few roomy hosts. About 600 of the searched sites also had a wider search in VASP, which led to a still lower form or pair at about 4% of them, so some of the rest probably have one too.", "lab check": "This method passed its lab check on elemental metals. The main method differed from the measured residual resistivities of 67 solutes and vacancies, in 12 elemental metals, by 30% on average, where our limit for passing is 35%. The 6 vacancies were off by a factor of 1.6 on average (5 too high), and the 12 solutes in cobalt by a factor of 1.6 on average (11 too low). The worst was a magnetic solute, too low by a factor of 4.9 in r²SCAN, but within a quarter in three other functionals. The main method differed from 6 less certain values, among them Ru's only two, by a factor of 2.3 on average. We found no measurement for Rh, Ir or a compound.", "host": {"formula": "Mo3Si", "structure": "A15", "space group": "Pm-3n (223)", "a, b and c in r²SCAN, Å": [4.884, 4.884, 4.884]}, "defects": [{"defect": "O between the sites", "the added resistivity in the dilute limit, in µΩ·cm per at.%, as a mean over directions": {"r²SCAN": 13.8, "PBEsol": 14.0, "RPBE": 14.1, "LAK": 13.9}, "the methods' range, as % of their mean": 2, "that resistivity from the small cell, in r²SCAN": {"relaxed": 13.8}, "the relaxed defect, in r²SCAN": {"nearest atoms' distances from it, Å (and those of their sites in the perfect crystal)": ["1 Si at 1.66 (1.30)", "1 Mo at 2.01 (1.86)", "2 Mo at 2.02 (1.86)"], "largest move of a host atom, Å": 0.37, "swelling of the crystal at a fixed number of sites, Å³, from the stress": 10.7, "Bader charge, e": -1.5, "host atoms' median Bader charges, e": {"Si": -0.61, "Mo": 0.2}}, "search": {"starts": 5, "of which ended in this form": 2, "next lowest ends, in r²SCAN": [{"eV higher, in the large cell": 0.11, "nearest atoms": {"Si": 1, "Mo": 3}, "shortest distance, Å": 1.66}, {"eV higher, in the small cell": 0.49, "nearest atoms": {"Mo": 4}, "shortest distance, Å": 1.94}]}}, {"defect": "O bound to a vacancy on the Si site", "the added resistivity in the dilute limit, in µΩ·cm per at.%, as a mean over directions": {"r²SCAN": 16.7, "PBEsol": 16.8, "RPBE": 16.9, "LAK": 16.7}, "the methods' range, as % of their mean": 1, "that resistivity from the small cell, in r²SCAN": {"relaxed": 16.7, "with the host's atoms left on their sites": 15.3}, "the relaxed defect, in r²SCAN": {"nearest atoms' distances from it, Å (and those of their sites in the perfect crystal)": ["2 Mo at 2.02 (1.94)", "1 Mo at 2.08 (2.19)"], "largest move of a host atom, Å": 0.11, "distance from the site's middle, Å": 1.0, "swelling of the crystal at a fixed number of sites, Å³, from the stress": 0.9, "Bader charge, e": -1.13, "host atoms' median Bader charges, e": {"Si": -0.61, "Mo": 0.2}}, "search": {"starts": 7, "of which ended in this form": 4, "next lowest ends, in r²SCAN": [{"eV higher, in the large cell": -0.01, "nearest atoms": {"Mo": 4}, "shortest distance, Å": 2.0}, {"eV higher, in the small cell": 2.52, "nearest atoms": {"Mo": 4}, "shortest distance, Å": 1.94}]}, "doubts": ["Some of these results are doubtful; see the notes after them."], "notes_on_the_results": {"doubts": ["In r²SCAN it's only metastable, since the same atoms are 0.23 eV lower as a pair: O at a vacancy of Mo, near Mo on the Si site.", "Another form lies within 0.04 eV, and may be the real one."]}}, {"defect": "O bound to a vacancy on the Mo site", "the added resistivity in the dilute limit, in µΩ·cm per at.%, as a mean over directions": {"r²SCAN": 23.9, "PBEsol": 24.0, "RPBE": 24.2, "LAK": 23.8}, "the methods' range, as % of their mean": 2, "that resistivity from the small cell, in r²SCAN": {"relaxed": 23.8, "with the host's atoms left on their sites": 22.9}, "the relaxed defect, in r²SCAN": {"nearest atoms' distances from it, Å (and those of their sites in the perfect crystal)": ["1 Si at 1.73 (1.54)", "1 Mo at 2.14 (2.12)", "1 Mo at 2.16 (2.27)"], "largest move of a host atom, Å": 0.19, "distance from the site's middle, Å": 1.34, "swelling of the crystal at a fixed number of sites, Å³, from the stress": -1.7, "Bader charge, e": -1.45, "host atoms' median Bader charges, e": {"Si": -0.62, "Mo": 0.2}}, "search": {"starts": 6, "of which ended in this form": 2, "next lowest ends, in r²SCAN": [{"eV higher, in the large cell": 0.04, "nearest atoms": {"Mo": 3, "Si": 1}, "shortest distance, Å": 1.98}]}}], "lower pairs": [{"defect": "O at a vacancy of Mo, near Mo on the Si site", "the added resistivity in the dilute limit, in µΩ·cm per at.%, as a mean over directions": {"r²SCAN": 35.8, "PBEsol": 36.2, "RPBE": 36.2, "LAK": 35.4}, "the methods' range, as % of their mean": 2, "its energy less that of O bound to a vacancy on the Si site, which has the same atoms, eV": {"r²SCAN": -0.23, "PBEsol": -0.2, "RPBE": -0.26}, "that resistivity from the small cell, in r²SCAN": {"relaxed": 35.5}, "the relaxed defect, in r²SCAN": {"nearest atoms' distances from it, Å (and those of their sites in the perfect crystal)": ["1 Mo at 2.03 (1.21)", "2 Mo at 2.06 (1.95)", "1 Mo at 2.06 (2.23)"], "largest move of a host atom, Å": 2.56, "distance from the site's middle, Å": 2.19, "its distance from the nearest site, which is Mo's, Å": 1.21, "host atoms that moved over 1 Å": ["Mo by 2.56 Å, to 0.17 Å from the nearest site, which is Si's"], "swelling of the crystal at a fixed number of sites, Å³, from the stress": 3.9, "Bader charge, e": -1.16, "host atoms' median Bader charges, e": {"Si": -0.62, "Mo": 0.2}}, "search": {"starts": 7, "of which ended in this form": 1, "next lowest ends, in r²SCAN": [{"eV higher, in the large cell": 0.26, "nearest atoms": {"Mo": 3}, "shortest distance, Å": 2.02}]}}], "where it sits": {"about": "Each place's energy over the lowest one's, in eV, with any host atom that it replaces returned to the crystal. Vibrations are left out, and this doesn't say how much dissolves. Those of the lower pairs that have a displaced host atom are left out of all this, and can be the lowest near a bound. The energies depend on the host's chemical potentials, and are given at the two outer bounds, where one of its own point defects costs nothing. A compound that forms a second phase first can stop an eV or more short of either. A functional is left out if those defects lack it, or if in it they would form by themselves. A place that is lowest at both bounds is lowest at any composition, and otherwise these don't settle it.", "at the bound that is rich in Mo": {"between the sites": {"r²SCAN": 0.35, "PBEsol": 0.35, "RPBE": 0.35}, "bound to a vacancy on the Si site": {"r²SCAN": 0.0, "PBEsol": 0.0, "RPBE": 0.0}, "bound to a vacancy on the Mo site": {"r²SCAN": 0.82, "PBEsol": 0.89, "RPBE": 0.71}}, "at the bound that is rich in Si": {"between the sites": {"r²SCAN": 0.5, "PBEsol": 0.39, "RPBE": 0.51}, "bound to a vacancy on the Si site": {"r²SCAN": 3.08, "PBEsol": 2.84, "RPBE": 2.76}, "bound to a vacancy on the Mo site": {"r²SCAN": 0.0, "PBEsol": 0.0, "RPBE": 0.0}}, "halfway between those": {"between the sites": {"r²SCAN": 0.01, "PBEsol": 0.0, "RPBE": 0.07}, "bound to a vacancy on the Si site": {"r²SCAN": 1.13, "PBEsol": 1.05, "RPBE": 1.03}, "bound to a vacancy on the Mo site": {"r²SCAN": 0.0, "PBEsol": 0.07, "RPBE": 0.0}}}, "series": ["The resistivity of O between the sites in conductors for wiring", "The resistivity of foreign atoms between the sites of Mo3Si", "The resistivity of O in place of an atom in conductors for wiring", "The resistivity of foreign atoms on the Si site of Mo3Si", "The resistivity of foreign atoms on the Mo site of Mo3Si", "The resistivity of O paired with a vacancy or a displaced atom in conductors for wiring"], "structures, in r²SCAN": {"crystal": {"primitive vectors, Å": [[4.8844, 0.0, 0.0], [0.0, 4.8844, 0.0], [0.0, 0.0, 4.8844]], "atoms, Å": ["Si 0 0 0", "Si 2.4422 2.4422 2.4422", "Mo 2.4422 0 3.6633", "Mo 2.4422 0 1.2211", "Mo 0 1.2211 2.4422", "Mo 0 3.6633 2.4422", "Mo 1.2211 2.4422 0", "Mo 3.6633 2.4422 0"], "supercell, in primitive vectors": [[3, 0, 0], [0, 3, 0], [0, 0, 3]]}, "O between the sites": {"place in the crystal, Å": [0.0, 1.161, 0.582], "nearest atoms, from there": ["O 0 0 0", "Si 0 -1.479 -0.765", "Mo 0 0.028 2.01", "Mo 1.316 1.401 -0.613", "Mo -1.316 1.401 -0.613", "Mo 2.51 -1.193 0.665", "Mo -2.51 -1.193 0.665", "Mo 0 -2.404 1.909", "Mo 0 0.076 -3.073", "Mo 0 2.509 1.888", "Mo 2.461 -1.165 -1.798", "Mo -2.461 -1.165 -1.798", "Si 2.466 1.283 1.876", "Si -2.466 1.283 1.876", "Si 0 3.722 -0.584", "Mo 0 -2.399 -3.084", "Mo 1.241 -3.663 -0.576", "Mo -1.241 -3.663 -0.576", "Mo 0 2.517 -3.04", "Mo 3.693 1.301 -0.586", "Mo -3.693 1.301 -0.586", "Si 2.444 1.287 -3.031", "Si -2.444 1.287 -3.031", "Mo 2.454 -1.17 3.097", "Mo -2.454 -1.17 3.097", "Mo 2.451 3.732 0.631", "Mo -2.451 3.732 0.631"]}, "O bound to a vacancy on the Si site": {"place in the crystal, Å": [0.0, 0.0, 0.0], "nearest atoms, from there": ["O 0 -0.965 -0.271", "Mo 0 -1.167 -2.342", "Mo 0 1.214 2.415", "Mo 1.21 2.421 -0.006", "Mo -1.21 2.421 -0.006", "Mo 0 -1.204 2.436", "Mo 2.463 0.012 1.218", "Mo -2.463 0.012 1.218", "Mo 0 1.252 -2.457", "Mo 2.484 0.019 -1.219", "Mo -2.484 0.019 -1.219", "Mo 1.299 -2.489 -0.015", "Mo -1.299 -2.489 -0.015", "Si 2.44 2.446 2.439", "Si -2.44 2.446 2.439", "Si 2.446 -2.445 2.435", "Si -2.446 -2.445 2.435", "Si 2.443 2.451 -2.443", "Si -2.443 2.451 -2.443", "Si 2.453 -2.447 -2.451", "Si -2.453 -2.447 -2.451", "Mo 0 -3.652 2.439"]}, "O bound to a vacancy on the Mo site": {"place in the crystal, Å": [2.442, 0.0, 3.663], "nearest atoms, from there": ["O 0.443 -1.141 -0.533", "Mo 0.01 0.049 -2.278", "Mo 0.006 -0.001 2.29", "Si 0.005 2.393 -1.163", "Si -2.389 -0.007 1.177", "Si 2.458 0.043 1.241", "Si -0.074 -2.592 -1.316", "Mo 1.211 -2.408 1.235", "Mo 1.222 2.436 1.233", "Mo -1.217 2.443 1.236", "Mo 2.47 -1.203 -1.223", "Mo -2.465 1.218 -1.225", "Mo 2.494 1.254 -1.225", "Mo -1.258 -2.47 1.273", "Mo -2.539 -1.205 -1.259", "Si 0.004 -2.414 3.651", "Si -2.419 0.002 -3.652", "Si 2.421 0.001 -3.65", "Si 0.004 2.416 3.655", "Mo -1.221 2.436 -3.636", "Mo 1.227 2.436 -3.635", "Mo 3.652 -2.437 1.226", "Mo -2.446 1.224 3.647"]}, "O at a vacancy of Mo, near Mo on the Si site": {"place of the site that lost its atom, Å": [0.0, 0.0, 0.0], "nearest atoms, from there": ["Mo 0.147 0 -0.079", "O 1.344 0 -1.724", "Mo 2.474 0 1.068", "Mo -0.003 1.23 2.443", "Mo -0.003 -1.23 2.443", "Mo -2.454 0 1.219", "Mo -1.227 2.463 0.008", "Mo -1.227 -2.463 0.008", "Mo -2.473 0 -1.232", "Mo -0.076 1.267 -2.521", "Mo -0.076 -1.267 -2.521", "Mo 1.239 2.56 0.044", "Mo 1.239 -2.56 0.044", "Si 2.454 2.424 2.442", "Si 2.454 -2.424 2.442", "Si -2.442 2.445 2.445", "Si -2.442 -2.445 2.445", "Mo 2.46 0 -3.455", "Si -2.455 2.461 -2.453", "Si -2.455 -2.461 -2.453", "Si 2.484 2.509 -2.426", "Si 2.484 -2.509 -2.426", "Mo 2.444 0 3.573", "Mo -2.435 0 3.656", "Mo -3.657 2.441 0", "Mo -3.657 -2.441 0"]}}, "run_times": ["r²SCAN relaxation of the perfect crystal in our DFT code (8 atoms): 7 s on 8 vCPUs (AMD EPYC).", "r²SCAN relaxations from several starts, without symmetry, in our DFT code, 5 runs (64 to 65 atoms): 310 to 1,212 s each on 16 vCPUs (AMD EPYC, AMD EPYC 9755).", "r²SCAN relaxation in our DFT code, in which at least one calculation stopped for want of memory, 6 runs: 242 to 1,525 s each on 16 vCPUs (AMD EPYC, Intel Xeon, Intel Xeon 6975P-C).", "r²SCAN relaxation in our DFT code, 6 runs (216 to 217 atoms): 23 to 47 s each on one H100.", "r²SCAN relaxation in our DFT code, 2 runs (216 to 217 atoms): 662 to 1,067 s each on 16 vCPUs (Intel Xeon, Intel Xeon Platinum 8488C).", "r²SCAN search for lower electronic states in our DFT code, 4 runs (64 to 65 atoms): 724 to 1,280 s each on 16 vCPUs (AMD EPYC, Intel Xeon, Intel Xeon 6975P-C).", "PBEsol stresses of the perfect crystal, for its volume, in our DFT code (8 atoms): 12 s on 8 vCPUs (AMD EPYC).", "PBEsol search for lower electronic states in our DFT code, 4 runs (64 to 65 atoms): 267 to 405 s each on 16 vCPUs (AMD EPYC, Intel Xeon, Intel Xeon 6975P-C).", "RPBE stresses of the perfect crystal, for its volume, in our DFT code (8 atoms): 12 s on 8 vCPUs (AMD EPYC).", "RPBE search for lower electronic states in our DFT code, 4 runs (64 to 65 atoms): 252 to 716 s each on 16 vCPUs (AMD EPYC, Intel Xeon, Intel Xeon 6975P-C, Intel Xeon Platinum 8259CL).", "r²SCAN residual resistivity in our DFT code, in which at least one calculation stopped for want of memory, 2 runs: 321 to 1,530 s each on 16 vCPUs (AMD EPYC, Intel Xeon).", "r²SCAN residual resistivity in our DFT code, 2 runs (216 to 217 atoms): 33 to 36 s each on one H100.", "PBEsol residual resistivity in our DFT code, in which at least one calculation stopped for want of memory, 2 runs: 151 to 449 s each on 16 vCPUs (AMD EPYC).", "PBEsol residual resistivity in our DFT code, 2 runs (216 to 217 atoms): 27 to 32 s each on one H100.", "RPBE residual resistivity in our DFT code, 3 runs (216 to 217 atoms): 440 to 1,215 s each on 16 vCPUs (AMD EPYC, AMD EPYC 9755).", "LAK stresses of the perfect crystal, for its volume, in our DFT code (8 atoms): 23 s on 8 vCPUs (AMD EPYC).", "LAK residual resistivity in our DFT code, in which at least one calculation stopped for want of memory, 4 runs: 181 to 671 s each on 16 vCPUs (AMD EPYC, AMD EPYC 9755, Intel Xeon 6975P-C).", "LAK residual resistivity in our DFT code, 4 runs (216 to 217 atoms): 33 to 43 s each on one H100.", "r²SCAN residual resistivity in our DFT code, 8 runs (64 to 216 atoms): 208 to 1,100 s each on 16 vCPUs (AMD EPYC, AMD EPYC 9755, Intel Xeon, Intel Xeon 6975P-C).", "r²SCAN single point on the perfect supercell in our DFT code, 2 runs (64 to 216 atoms): 10 to 45 s each on 16 vCPUs (AMD EPYC).", "PBEsol single point on the perfect supercell in our DFT code (216 atoms): 26 s on 16 vCPUs (AMD EPYC).", "RPBE single point on the perfect supercell in our DFT code (216 atoms): 36 s on 16 vCPUs (AMD EPYC).", "r²SCAN stresses of the perfect crystal, for its volume, in our DFT code (8 atoms): 22 s on 8 vCPUs (AMD EPYC).", "PBEsol residual resistivity in our DFT code, 2 runs (216 atoms): 1,033 to 1,086 s each on 16 vCPUs (AMD EPYC 9755).", "RPBE residual resistivity in our DFT code, in which at least one calculation stopped for want of memory: 237 s on 16 vCPUs (Intel Xeon).", "RPBE residual resistivity in our DFT code (216 atoms): 34 s on one H100."]}